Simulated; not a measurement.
{"formula": "Ba3SrSn2", "space_group": "Ibam", "property": "effective masses", "method": {"name": "r²SCAN without spin–orbit coupling or phonons, as the bare bands' conductivity masses, averaged over each edge's carriers at 300 K", "program": "The DFT code and BoltzTraP2 26.3.1", "known_error": "In our tests against HSE06 with spin–orbit coupling, r²SCAN's mean masses were 8% off for the electrons of 12 semiconductors and 13% off for the holes of nine, which were mostly too light."}, "notes": ["A carrier's mass is the harmonic mean over directions.", "The distance to the next band is the least at one k-point, among the states within 0.1 eV of the edge.", "Spin–orbit coupling on its heavy atoms can change the masses markedly.", "The remaining notes are on the crystal's structure and ground state.", "The ground state's two gaps alone don't show whether spin–orbit coupling has inverted the bands."], "caution": "Some of these results are doubtful; see the notes after them.", "values": {"electron_mass_mₑ": 0.18, "electron_masses_by_direction_mₑ": {"along a": 0.11, "along c": 0.14, "along b": 1.0}, "electron_density_of_states_mass_mₑ": 0.22, "effective_density_of_conduction_states_at_300_K_per_cm3": 2.7e+18, "conduction_bottom_at": "Γ", "distance_to_the_next_conduction_band_eV": 0.15, "hole_mass_mₑ": 0.4, "hole_masses_by_direction_mₑ": {"along a": 0.29, "along c": 0.32, "along b": 1.1}, "hole_density_of_states_mass_mₑ": 0.59, "effective_density_of_valence_states_at_300_K_per_cm3": 1.1e+19, "valence_top_at": "Γ", "distance_to_the_next_valence_band_eV": 0.0}, "structure": {"cell": {"a": 7.853, "b": 17.577, "c": 7.721}, "sites": [["Ba", "4a", 0, 0, 0.25], ["Ba", "8j", 0.2313, 0.3152, 0], ["Sr", "4b", 0.5, 0, 0.25], ["Sn", "8j", 0.2376, 0.6201, 0]], "relaxed_in": "r²SCAN", "starting_structure": "a calculated one from the Alexandria database"}, "ground_state": {"method": "r²SCAN", "program": "dft", "energy_above_hull_meV_per_atom": 66, "magnetic_order": "none"}, "notes_on_the_results": {"notes": ["Spin–orbit coupling may invert these bands, which would make these masses false.", "The remaining notes are on the crystal's structure and ground state.", "In r²SCAN, a gap as narrow as this crystal's is often half the real one, or less."]}, "run_times": {"this_property": ["r²SCAN single point with band energies, 6 runs (12 atoms, 48 k-points): from 9 s (bands at 26 k-points) to 33 s (bands at 320 k-points) on 16 vCPUs (AMD EPYC), summing to 2.6 min.", "BoltzTraP2, band interpolation and Boltzmann transport (12 atoms, 6 bands, 577 irreducible k-points): 13 s on 4 vCPUs (AMD EPYC).", "Together these used 43 vCPU-minutes."]}}